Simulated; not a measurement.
{"material": "amorphous SiO₂/largely crystalline HfO₂ with an oxide layer of 75% Dy and 25% Y", "family": "dipole layers between amorphous silica and largely crystalline hafnia", "design": {"dopant": "Y", "codopant": "Dy", "share": 75}, "added_cations_1e14_per_cm2": {"Dy": 5.44, "Y": 1.81}, "method": "Learned potentials made this structure. NEP89 quenched the two films, and PET-MAD relaxed them, and then, with every mass set to 25 u, melted the middle of the stack at 5000 K, held it at 3200 K for 4.5 ps, cooled it to 1400 K in 9 ps and then to 100 K, and relaxed it. r²SCAN in our DFT code at 500 eV (PAW, Γ point, dipole correction) then relaxed it for up to 12 steps, towards 0.12 eV/Å. Atoms tagged 0 stayed where the potentials put them, and those tagged 2 moved as one body. The undoped stacks' and crystalline oxides' values were calculated beforehand in our DFT code, with the same PAW files. A threshold shift is the vacuum step of a blank, which is the same stack with a layer of HfO₂, less this stack's. The learned potential is poor for open 4f shells, so it melted Y in place of Dy, and only the DFT relaxation tells the two apart. There Dy is trivalent, with its 4f electrons held in the core, so their levels are left out of the gap.", "check_against_measurements": "This method missed its check: for six elements, differences between mean shifts were 0.32 V off, where 0.25 was allowed and predicting no change gives 0.44. That supports a large change's direction, and not its size. The other quantities are unchecked. Measured with Dy alone, in other stacks: about −0.25 V from a 1 nm cap, of which an unknown share reached the interface (Van Elshocht et al., Journal of Vacuum Science and Technology B 27, 209, 2009). Measured with Y alone, in other stacks: −0.14 V for 0.1 nm of its oxide, and −0.22 V for 0.7 nm (Zheng et al., IEEE Transactions on Electron Devices, 2022).", "limits": "There is no silicon channel, gate metal or fixed charge, and the layer was put at the interface by hand. The potentials have no explicit long-range electrostatics. PET-MAD's energies favour large dipoles more than r²SCAN's do, so it probably exaggerates differences between layers. The slab's free faces can set its gap. The melt's height is fixed by an assumed volume for each oxide, which the added thickness mostly repeats.", "note": "This is one small glass. Its step scatters from glass to glass by 0.6 to 1.2 V, depending on the layer, so only the mean of many is a prediction. A state's shares are as our DFT code divides it among the atoms, and another division would give other shares.", "caution": "Some of these results are doubtful; see the notes after them.", "zero_of_the_shifts": "The blank only adds HfO₂ to HfO₂, which should shift nothing, yet its vacuum step lies 0.26 ± 0.05 V from that of the stack with no layer, for an unknown cause. So the zero of these shifts is unsure by about that much, and those from the blank were mostly more negative than the measured ones.", "threshold_shift_of_all_cells_V": {"mean": -0.321, "standard_error": 0.068, "cells": 128, "mean_from_the_stack_with_no_layer": -0.056}, "r2SCAN": {"vacuum_step_hafnia_less_silica_eV": -1.203, "slab_gap_eV": 4.349, "highest_filled_state_shares": {"Si": 0.0, "O": 0.95, "Hf": 0.05, "Y": 0.0, "Dy": 0.0}, "lowest_empty_state_shares": {"Si": 0.0, "O": 0.39, "Hf": 0.59, "Y": 0.02, "Dy": 0.01}, "threshold_shift_V": -0.064, "largest_force_left_eV_per_angstrom": 0.118, "dopants": {"Dy": {"effective_coordination_number": 4.91, "oxygen_bond_angstrom": 2.239, "share_of_its_oxygens_on_Si": 0.59, "share_of_its_oxygens_on_Hf": 0.63}, "Y": {"effective_coordination_number": 6.07, "oxygen_bond_angstrom": 2.325, "share_of_its_oxygens_on_Si": 0.14, "share_of_its_oxygens_on_Hf": 1.0}}, "Si_O_Si_bridges": 39, "oxygens_on_one_Si": 18, "O_O_bonds": 0}, "structure_from_the_learned_potentials": {"cell_angstrom": [10.5, 10.5, 29.0], "elements": "Si O Si O O O O O O Si O O Si O O O Si O O O Si O O O Si O O O O O Si O Si Si Si Si Si Si O O O O O Si Si O O O Si O O Si O Si Si O O Si O Si O O O O Si O O O O O Si O O O O Hf O O O O Hf O O Hf O Hf Hf O O O O O Hf O Hf O Hf O Hf Hf Hf O Hf O Hf O Hf O Hf O O Hf O O Hf O Hf O O O O O O Hf Hf Hf Hf O O O O Hf O O O O O O O O O Hf O O O Y O Dy O Dy Dy O O O Dy O O O O O Dy Y Dy O", "tags": "11010110011110111000000011111010111100011100100100101001100110111001000112222112122212121111211211121212221122211211221112111221122222221111221211111111111111111111", "positions_angstrom": [[6.512, 1.15, 14.664], [1.47, 8.954, 12.456], [9.562, 9.841, 6.401], [9.288, 6.118, 12.228], [8.583, 8.67, 5.793], [10.435, 1.908, 11.843], [2.424, 1.706, 12.111], [3.155, 3.699, 7.956], [9.185, 4.072, 5.696], [3.037, 5.125, 11.436], [4.675, 10.194, 9.437], [10.473, 5.348, 14.632], [6.361, 7.297, 9.183], [2.905, 9.26, 7.689], [6.53, 8.048, 10.642], [7.418, 10.429, 10.047], [3.765, 8.923, 9.019], [1.441, 1.63, 7.392], [7.373, 2.01, 5.876], [2.531, 6.176, 7.406], [7.741, 3.559, 6.327], [5.068, 5.57, 7.686], [2.299, 7.861, 5.466], [6.284, 1.317, 8.147], [1.952, 7.829, 11.414], [1.358, 2.676, 9.675], [9.319, 5.483, 9.573], [2.849, 6.625, 12.095], [8.434, 3.977, 13.698], [8.574, 0.166, 7.418], [8.45, 3.156, 15.138], [7.752, 3.458, 7.983], [3.962, 4.172, 15.979], [5.935, 0.672, 9.594], [7.816, 9.019, 10.848], [9.144, 5.453, 13.704], [7.122, 0.737, 6.891], [2.515, 6.272, 5.789], [0.587, 4.054, 7.412], [7.623, 7.328, 20.244], [8.153, 9.588, 12.316], [3.379, 5.412, 9.84], [2.121, 0.061, 5.488], [1.067, 1.28, 5.823], [7.948, 4.548, 9.316], [4.037, 5.784, 5.312], [10.129, 0.573, 5.489], [2.786, 8.562, 10.228], [3.575, 5.255, 8.24], [0.416, 9.106, 6.913], [9.038, 8.069, 10.37], [7.108, 8.424, 6.492], [7.892, 3.558, 10.549], [5.492, 5.781, 6.126], [1.964, 9.177, 6.363], [6.823, 5.755, 9.376], [4.211, 4.294, 12.125], [1.657, 3.068, 8.128], [7.347, 8.009, 8.052], [1.324, 2.65, 11.311], [5.714, 1.689, 10.794], [6.373, 9.893, 6.333], [4.829, 7.712, 8.785], [1.642, 4.231, 11.648], [9.716, 6.607, 10.693], [0.985, 2.749, 5.114], [1.237, 5.369, 5.24], [0.777, 6.956, 10.683], [6.233, 7.219, 5.86], [6.572, 4.59, 5.8], [0.334, 4.105, 5.811], [6.872, 1.592, 13.173], [8.985, 1.789, 17.885], [2.337, 8.228, 22.066], [0.574, 3.294, 23.881], [4.086, 7.114, 22.352], [5.831, 5.707, 21.867], [3.696, 3.365, 17.398], [2.927, 4.621, 19.677], [7.59, 0.487, 23.817], [5.885, 8.344, 19.804], [4.082, 3.298, 23.879], [0.58, 0.485, 23.823], [4.08, 1.863, 22.354], [4.95, 0.731, 14.52], [0.586, 7.111, 22.359], [9.159, 6.103, 19.55], [7.578, 3.297, 23.876], [0.99, 3.606, 17.429], [5.652, 7.606, 17.945], [4.29, 7.048, 20.232], [0.9, 1.564, 19.991], [9.328, 4.447, 23.454], [2.784, 5.189, 15.507], [2.23, 2.98, 18.941], [2.324, 0.45, 21.869], [0.925, 5.45, 16.35], [7.327, 5.544, 18.281], [5.734, 1.19, 19.427], [2.328, 4.446, 23.454], [7.094, 6.339, 16.4], [5.83, 2.978, 22.059], [10.212, 8.419, 16.679], [4.078, 5.738, 23.82], [0.576, 1.86, 22.352], [4.092, 8.546, 23.881], [7.956, 3.438, 18.285], [4.084, 9.517, 16.44], [5.831, 4.448, 23.448], [7.585, 8.547, 23.878], [5.836, 8.23, 22.057], [2.344, 6.754, 19.664], [2.986, 6.337, 17.856], [9.329, 5.707, 21.873], [2.568, 0.015, 19.732], [7.565, 1.699, 20.196], [9.339, 9.699, 23.45], [9.339, 8.228, 22.065], [2.457, 1.056, 17.928], [9.242, 4.187, 19.53], [6.983, 9.858, 18.882], [0.59, 8.543, 23.886], [8.145, 8.101, 16.696], [3.717, 1.093, 16.164], [6.094, 9.433, 16.893], [7.581, 1.863, 22.348], [5.839, 9.696, 23.449], [10.374, 9.951, 17.86], [5.945, 7.811, 15.418], [5.833, 0.454, 21.867], [7.577, 5.739, 23.826], [7.586, 7.114, 22.353], [4.082, 0.487, 23.822], [2.327, 2.975, 22.069], [9.334, 0.453, 21.862], [2.322, 5.702, 21.87], [2.066, 8.717, 19.272], [3.861, 1.848, 20.112], [1.384, 7.461, 16.04], [10.108, 6.456, 17.684], [0.58, 5.736, 23.831], [2.337, 9.696, 23.454], [8.423, 4.28, 16.358], [9.328, 2.981, 22.06], [7.018, 2.438, 15.531], [4.936, 5.088, 18.771], [9.98, 9.367, 14.923], [0.322, 1.408, 16.729], [5.219, 5.222, 16.353], [4.542, 2.289, 12.622], [8.012, 8.656, 14.259], [8.108, 6.424, 14.542], [7.193, 10.348, 15.375], [9.668, 2.109, 15.04], [8.154, 1.767, 11.495], [5.454, 0.887, 17.425], [4.524, 9.889, 19.743], [4.126, 2.952, 14.966], [0.421, 6.825, 20.246], [6.036, 3.198, 18.826], [0.903, 0.28, 13.36], [9.202, 0.406, 19.536], [3.653, 7.379, 16.087], [1.948, 0.84, 15.216]]}, "structure_after_r2SCAN": {"cell_angstrom": [10.5, 10.5, 29.0], "elements": "Si O Si O O O O O O Si O O Si O O O Si O O O Si O O O Si O O O O O Si O Si Si Si Si Si Si O O O O O Si Si O O O Si O O Si O Si Si O O Si O Si O O O O Si O O O O O Si O O O O Hf O O O O Hf O O Hf O Hf Hf O O O O O Hf O Hf O Hf O Hf Hf Hf O Hf O Hf O Hf O Hf O O Hf O O Hf O Hf O O O O O O Hf Hf Hf Hf O O O O Hf O O O O O O O O O Hf O O O Y O Dy O Dy Dy O O O Dy O O O O O Dy Y Dy O", "tags": "11010110011110111000000011111010111100011100100100101001100110111001000112222112122212121111211211121212221122211211221112111221122222221111221211111111111111111111", "positions_angstrom": [[6.563, 1.382, 14.509], [1.391, 8.904, 12.359], [9.562, 9.841, 6.401], [9.271, 6.295, 11.941], [8.583, 8.67, 5.793], [10.48, 1.949, 11.795], [2.493, 1.726, 11.982], [3.155, 3.699, 7.956], [9.185, 4.072, 5.696], [3.066, 5.169, 11.418], [4.676, 10.219, 9.433], [10.426, 5.609, 14.355], [6.396, 7.31, 9.209], [2.905, 9.26, 7.689], [6.7, 8.071, 10.644], [7.431, 10.456, 9.945], [3.786, 8.94, 9.01], [1.441, 1.63, 7.392], [7.373, 2.01, 5.876], [2.531, 6.176, 7.406], [7.741, 3.559, 6.327], [5.068, 5.57, 7.686], [2.299, 7.861, 5.466], [6.284, 1.317, 8.147], [1.944, 7.82, 11.326], [1.331, 2.716, 9.658], [9.334, 5.568, 9.337], [2.834, 6.658, 12.069], [8.324, 4.28, 13.468], [8.574, 0.166, 7.418], [8.35, 3.484, 14.903], [7.752, 3.458, 7.983], [3.963, 4.45, 15.708], [5.94, 0.681, 9.574], [7.982, 9.078, 10.682], [9.092, 5.715, 13.436], [7.122, 0.737, 6.891], [2.515, 6.272, 5.789], [0.587, 4.054, 7.412], [7.586, 7.757, 19.914], [8.463, 9.709, 12.084], [3.383, 5.451, 9.824], [2.121, 0.061, 5.488], [1.067, 1.28, 5.823], [7.978, 4.589, 9.264], [4.037, 5.784, 5.312], [10.129, 0.573, 5.489], [2.825, 8.611, 10.228], [3.575, 5.255, 8.24], [0.416, 9.106, 6.913], [9.181, 8.189, 10.064], [7.108, 8.424, 6.492], [8.027, 3.638, 10.52], [5.492, 5.781, 6.126], [1.964, 9.177, 6.363], [6.818, 5.759, 9.385], [4.287, 4.395, 12.075], [1.657, 3.068, 8.128], [7.347, 8.009, 8.052], [1.366, 2.688, 11.283], [5.762, 1.742, 10.731], [6.373, 9.893, 6.333], [4.867, 7.734, 8.836], [1.694, 4.255, 11.642], [9.778, 6.698, 10.427], [0.985, 2.749, 5.114], [1.237, 5.369, 5.24], [0.856, 6.943, 10.473], [6.233, 7.219, 5.86], [6.572, 4.59, 5.8], [0.334, 4.105, 5.811], [7.06, 1.628, 13.025], [8.939, 2.163, 17.602], [2.278, 8.68, 21.72], [0.514, 3.746, 23.535], [4.026, 7.566, 22.006], [5.772, 6.16, 21.521], [3.68, 3.881, 17.212], [2.82, 5.06, 19.369], [7.531, 0.939, 23.472], [5.825, 8.725, 19.503], [4.022, 3.75, 23.533], [0.521, 0.937, 23.478], [4.02, 2.315, 22.008], [5.015, 0.933, 14.295], [0.526, 7.563, 22.013], [9.132, 6.49, 19.246], [7.518, 3.749, 23.531], [0.975, 3.936, 17.084], [5.648, 7.913, 17.668], [4.193, 7.482, 19.895], [0.861, 1.968, 19.642], [9.269, 4.899, 23.108], [2.791, 5.441, 15.158], [2.192, 3.387, 18.639], [2.265, 0.903, 21.523], [0.955, 5.764, 16.019], [7.331, 5.895, 18.041], [5.662, 1.587, 19.092], [2.268, 4.898, 23.108], [7.112, 6.604, 16.124], [5.77, 3.431, 21.713], [10.263, 8.727, 16.431], [4.019, 6.19, 23.474], [0.516, 2.313, 22.006], [4.033, 8.998, 23.535], [7.926, 3.789, 18.098], [4.026, 9.741, 16.127], [5.771, 4.9, 23.102], [7.526, 8.999, 23.533], [5.777, 8.683, 21.711], [2.27, 7.158, 19.28], [2.974, 6.718, 17.488], [9.269, 6.159, 21.527], [2.505, 0.407, 19.406], [7.522, 2.147, 19.839], [9.279, 10.151, 23.104], [9.28, 8.681, 21.72], [2.446, 1.446, 17.606], [9.289, 4.584, 19.242], [6.924, 10.235, 18.594], [0.531, 8.996, 23.54], [8.23, 8.321, 16.429], [3.627, 1.25, 15.86], [6.019, 9.713, 16.63], [7.522, 2.315, 22.002], [5.779, 10.148, 23.103], [10.316, 10.319, 17.557], [5.987, 8.152, 15.145], [5.774, 0.906, 21.521], [7.517, 6.191, 23.48], [7.526, 7.566, 22.007], [4.023, 0.939, 23.476], [2.268, 3.427, 21.723], [9.275, 0.906, 21.516], [2.263, 6.155, 21.525], [2.001, 9.13, 18.887], [3.814, 2.268, 19.783], [1.398, 7.769, 15.666], [10.213, 6.766, 17.412], [0.52, 6.188, 23.485], [2.278, 10.148, 23.108], [8.296, 4.623, 16.108], [9.268, 3.433, 21.715], [6.911, 2.767, 15.27], [4.863, 5.478, 18.447], [9.967, 9.638, 14.674], [0.28, 1.779, 16.457], [5.215, 5.547, 15.995], [4.556, 2.363, 12.466], [7.986, 8.944, 14.063], [8.083, 6.733, 14.241], [7.263, 10.64, 15.287], [9.566, 2.452, 14.838], [8.264, 1.775, 11.332], [5.347, 1.184, 17.125], [4.457, 10.282, 19.424], [4.046, 3.124, 14.808], [0.363, 7.302, 19.925], [5.968, 3.579, 18.507], [0.814, 0.259, 13.178], [9.105, 0.736, 19.202], [3.667, 7.611, 15.66], [1.851, 0.982, 14.961]]}, "notes_on_the_results": {"known_limit": "Where our DFT code holds a lanthanide's 4f shell in the core, it uses pslibrary's PAW files with an added f projector. That projector was set by agreement with VASP, so a repeat in VASP isn't wholly independent. "}, "run_times": ["melt and quench of 2 cells with the learned potential PET-MAD, 64 runs (164 atoms): 2,912 to 4,964 s each on 4 vCPUs (AMD EPYC, Intel Xeon).", "r²SCAN relaxation in our DFT code, 128 runs (164 atoms): 131 to 1,145 s each on 16 vCPUs (AMD EPYC, Intel Xeon).", "HSE06 single point in our DFT code, 4 runs (164 atoms): 548 to 1,209 s each on 16 vCPUs (AMD EPYC, Intel Xeon)."]}